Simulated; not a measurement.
{"formula": "TaMnIrGa", "space_group": "F-43m", "property": "band gap under pressure", "method": {"name": "r²SCAN, from cells of slightly less and more volume with the shape and atoms relaxed, at 0 K", "program": "dft", "known_error": "In our tests of r²SCAN on nine mostly stiff crystals without moments, the gap's dE/d ln V was on average 1.0 eV from the measured one and its dE/dP 7 meV per GPa, though a soft crystal's error per GPa can be many times that."}, "notes": ["The slopes leave out spin–orbit coupling, which can change them.", "The remaining notes are on the crystal's structure and ground state.", "In an intermetallic compound, boride, carbide or silicide of a transition metal, the gap in r²SCAN can be too wide as well as too narrow."], "caution": "Some of these results are doubtful; see the notes after them.", "values": {"gap_slope_with_pressure_meV_per_GPa": -7.0, "gap_slope_with_log_volume_eV": 1.78, "least_direct_gap_slope_with_log_volume_eV": -0.61, "hydrostatic_bulk_modulus_GPa": 255}, "structure": {"cell": {"a": 6.085}, "sites": [["Ta", "4a", 0, 0, 0], ["Mn", "4c", 0.25, 0.25, 0.25], ["Ir", "4d", 0.75, 0.75, 0.75], ["Ga", "4b", 0.5, 0.5, 0.5]], "relaxed_in": "r²SCAN", "starting_structure": "a calculated one from the Open Quantum Materials Database"}, "ground_state": {"method": "r²SCAN", "program": "dft", "energy_above_hull_meV_per_atom": 75, "band_gap_eV": 0.27, "band_gap_with_spin_orbit_eV": 0.25, "magnetic_order": "none"}, "notes_on_the_results": {"notes": ["With 1% less and more volume (steps of 0.01 in ln V), and the shape and atoms relaxed, the pressure changes by +2.60 and −2.49 GPa, which is a bulk modulus of 255 GPa.", "The r²SCAN gap changes by −18 meV when squeezed and by +17 meV when stretched, so dE/d ln V is 1.78 eV and dE/dP is −7.0 meV per GPa.", "The least direct gap changes by +6 meV when squeezed and by −6 meV when stretched, so its dE/d ln V is −0.61 eV and its dE/dP is 2.4 meV per GPa.", "A slope of under 1 eV in the volume is within the method's error, so even its sign is unsure."]}, "run_times": {"this_property": ["r²SCAN relaxation in a fixed cell, 3 runs (4 atoms, 9×9×9 k-mesh, 1 step): 7 s each on 4 vCPUs (AMD EPYC), summing to 21 s.", "r²SCAN single point with band energies, 2 runs (4 atoms, 7×7×7 k-mesh, bands at 84 k-points): 8 to 9 s each on 4 vCPUs (AMD EPYC).", "Together these used 2.5 vCPU-minutes."]}}